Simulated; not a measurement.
{"formula": "Ga3O3N", "space_group": "R-3m", "property": "orbital make-up of the electronic states", "method": {"name": "r²SCAN, with Löwdin's projections of the states", "program": "our DFT code", "known_error": "In our tests on 61 crystals, our DFT code and VASP agreed within 0.05 eV on a centre and 1 point on a share nine times in ten, but another choice of orbitals often changes a share by 10 to 60% of itself, and typically moves a centre by 0.1 eV, or by 0.3 for an early metal's d and 0.7 for a metal's p."}, "notes": ["Our DFT code projects the states on free atoms' orbitals, made orthogonal by Löwdin's method, and our own script averages over energy, so counts and shares are approximate.", "A shell's centre is the mean energy of the middle 80% of its filled states, over all its element's atoms, and its marks are the means around their 10% and 90% points. Its count includes its share of the bonds, so a formally empty shell has one too.", "What a shell has below the lowest energy that is counted, as in the 2s bands of N, O and F, is left out, so its count can be short.", "Energies are from the valence-band top, and states are counted down to −12 eV, or −17 for Ga 4s. A shell may have gaps between its marks, so its centre is a mean and needn't be a level. Weight in a distant band can pull a mark far out, and the centre too.", "The shares of the highest filled and the lowest empty state are means over any states that are degenerate with them. Those within 0.3 eV can differ, since a flatter band nearby can outweigh that state.", "The rest of the states lies in shells that aren't named, such as most elements' outer s, or in no orbital, as between the atoms.", "The remaining notes are on the crystal's structure and ground state.", "The gap in r²SCAN is typically 20 to 30% too narrow, by our tests."], "caution": "The crystal's structure or ground state is in some doubt; see the notes after the results.", "structure": {"cell": {"a": 5.841, "c": 14.555}, "sites": [["Ga", "3a", 0, 0, 0], ["Ga", "6c", 0, 0, 0.3631], ["Ga", "9d", 0.5, 0, 0.5], ["O", "18h", 0.1596, 0.8404, 0.0805], ["N", "6c", 0, 0, 0.2329]], "relaxed_in": "r²SCAN", "starting_structure": "a calculated one from the Materials Project"}, "values": {"filled_shells": {"Ga 4s": {"electrons_per_atom": 0.6, "centre_eV": -6.16, "lower_mark_eV": -11.0, "upper_mark_eV": -2.9}, "Ga 4p": {"electrons_per_atom": 0.8, "centre_eV": -3.97, "lower_mark_eV": -6.7, "upper_mark_eV": -1.5}, "O 2p": {"electrons_per_atom": 4.9, "centre_eV": -3.4, "lower_mark_eV": -6.3, "upper_mark_eV": -1.2}, "N 2p": {"electrons_per_atom": 4.3, "centre_eV": -2.09, "lower_mark_eV": -5.9, "upper_mark_eV": -0.4}}, "shares_within_0.3_eV_of_the_valence_band_top_percent": {"N 2p": 49, "O 2p": 42, "Ga 4s": 2, "Ga 4p": 2, "the rest": 4}, "shares_within_0.3_eV_of_the_conduction_band_bottom_percent": {"Ga 4s": 55, "Ga 4p": 5, "O 2p": 4, "N 2p": 2, "the rest": 34}, "shares_of_the_highest_filled_state_percent": {"N 2p": 54, "O 2p": 36, "Ga 4s": 5, "Ga 4p": 1, "the rest": 4}, "shares_of_the_lowest_empty_state_percent": {"Ga 4s": 61, "Ga 4p": 2, "O 2p": 1, "the rest": 36}}, "ground_state": {"method": "r²SCAN", "program": "our DFT code", "energy_above_hull_meV_per_atom": 49, "magnetic_order": "none"}, "notes_on_the_results": {"notes": ["The remaining notes are on the crystal's structure and ground state.", "Learned potentials relaxed some other structures of this formula and put them higher, and DFT didn't calculate them, so one may still be lower."]}, "run_times": {"this_property": ["Our DFT code, r²SCAN single point with density of states (14 atoms, 6×6×6 k-mesh, 12×12×12 k-mesh for the density of states): 19 s on 16 vCPUs (Intel Xeon)."]}}